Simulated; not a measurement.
{"formula": "Cs2TaI2Cl4", "space_group": "I4/mmm", "property": "relaxed structure and formation energy", "method": {"name": "r²SCAN+rVV10", "program": "dft"}, "notes": ["A learned potential took the relaxation's first steps, and DFT finished it. No distortion of lower symmetry was looked for, except any that an order of spins or orbitals brings, so the crystal may be unstable against one.", "The values with spin–orbit coupling rest on a further run, with no atom moved and the spins started along c. All the others leave it out.", "The hull is built from a list of measured and predicted phases of these elements, in the same method. Most of those were relaxed by a learned potential and then loosely by DFT, which in a few left the potential's cell as it was.", "In our tests the cohesive energies of 22 transition metals missed by 0.4 eV per atom on average, and a compound carries its elements' errors in proportion.", "The formation energy is relative to bcc Cs, bcc Ta, solid I₂ and Cl₂ molecules.", "Our list of phases has no other structure of this formula, so none was compared.", "Without a U, the gap in r²SCAN+rVV10 of a compound with moments on an open d shell can be several times too narrow.", "The magnetic orders were compared without spin–orbit coupling, which is strong on Ta, and can change which is lowest.", "r²SCAN+rVV10 can choose the wrong magnetic order, or give one to a crystal that really has none."], "caution": "Some of these results are doubtful; see the notes after them.", "structure": {"cell": {"a": 7.756, "c": 10.261}, "sites": [["Cs", "4d", 0, 0.5, 0.25], ["Ta", "2a", 0, 0, 0], ["I", "4e", 0, 0, 0.274], ["Cl", "8h", 0.2193, 0.2193, 0]], "relaxed_in": "r²SCAN+rVV10", "before_relaxation": {"source": "a calculated one from the Alexandria database", "space_group": "I4/mmm", "cell": {"a": 7.978, "c": 10.934}, "sites": [["Cs", "4d", 0, 0.5, 0.25], ["Ta", "2a", 0, 0, 0], ["I", "4e", 0, 0, 0.2594], ["Cl", "8h", 0.2142, 0.2142, 0]]}}, "values": {"formation_energy_eV_per_atom": -1.731, "energy_above_hull_meV_per_atom": 11, "cohesive_energy_eV_per_atom": 3.74, "band_gap_eV": 0.11, "gap_is_direct": false, "least_direct_gap_eV": 0.28, "density_g_per_cm3": 4.53, "volume_Å3_per_atom": 34.29, "magnetic_order": "ferromagnetic", "kind_of_order_is_decided_in_this_method": false, "net_moment_μB_per_formula_unit": 1.0, "formation_energy_with_spin_orbit_eV_per_atom": -1.727, "band_gap_with_spin_orbit_eV": 0.12, "dimensions_of_bonding": 3, "is_polar": false, "nearest_neighbours_Å": {"Ta–Cl": 2.41, "Ta–I": 2.81, "Cs–Cl": 3.77}, "neighbours": {"Cs": "8 Cl at 3.77 Å and 4 I at 3.89 Å [CsCl₈I₄ cuboctahedron]", "Ta": "4 Cl at 2.41 Å and 2 I at 2.81 Å [TaCl₄I₂ octahedron]", "I": "1 Ta at 2.81 Å and 4 Cs at 3.89 Å", "Cl": "1 Ta at 2.41 Å and 4 Cs at 3.77 Å"}, "lowest_mixture_of_other_formulas": [{"formula": "CsTaCl6", "space_group": "C2/c", "share_of_atoms": 0.464, "formation_energy_eV_per_atom": -1.925, "structure_is_from": "the Materials Project"}, {"formula": "CsI", "space_group": "Pm-3m", "share_of_atoms": 0.271, "formation_energy_eV_per_atom": -1.802, "structure_is_from": "the Materials Project"}, {"formula": "Ta2Cl5", "space_group": "Ia-3d", "share_of_atoms": 0.135, "formation_energy_eV_per_atom": -1.591, "structure_is_from": "the Materials Project"}, {"formula": "Cs2TaI6", "space_group": "I4/mmm", "share_of_atoms": 0.13, "formation_energy_eV_per_atom": -1.13, "structure_is_by_analogy": true}], "energy_above_that_mixture_meV_per_atom": 11}, "notes_on_the_results": {"notes": ["Another state ties with parallel spins, which are shown by convention.", "The magnetic order is undecided, since the lowest states are too close to rank with confidence. The spins lie 7.5 Å or more apart and hardly couple, so they would be paramagnetic at all but the lowest temperatures.", "A distortion to a lower symmetry strains the crystal by up to 0.3% and shifts atoms by up to 0.02 Å, which is averaged out in the structure that is given.", "The band gap is indirect, from the zone-boundary point k = (0, 0, 1) to Γ. Both edges of the gap belong to the majority spin. The least direct gap within one spin lies at the zone-boundary point k = (0, 0, 1). Here k is in the reciprocal axes of the conventional cell.", "Spin–orbit coupling changes the gap by at most a third, and on average narrows the direct gaps by under a third of the least one, so the bands are taken not to be inverted by it."], "on_the_method": {"known_error": "On compounds with a large volume per atom in our tests, it missed measured formation enthalpies by 0.06 eV per atom and volumes by 1.7% on average. Its competing phases and elements may have used any of our builds. Put on one zero, their energies agreed within 0.13 meV per atom in nine of ten, but about one magnetic run in fifty ended in another state."}}, "run_times": {"relaxation_and_ground_state": ["The learned potential PET-MAD, first guess at the structure, which DFT may not use (9 atoms): 14 s on 4 vCPUs (Intel Xeon).", "r²SCAN+rVV10 single point, 8 runs (9 atoms): from 8 s (3×3×3 k-mesh, spin-polarised) to 17 s (75 k-points, spin-polarised, light settings) on 4 vCPUs (Intel Xeon), summing to 95 s.", "r²SCAN+rVV10 single point, 7 runs (spin-polarised): from 7 s (9 atoms, 7×7×7 k-mesh) to 21 s (18 atoms, 72 k-points) on 16 vCPUs, summing to 88 s.", "r²SCAN+rVV10 relaxation, 4 runs (spin-polarised): from 8 s (9 atoms, 5×5×5 k-mesh, 2 steps) to 31 s (18 atoms, 32 k-points, 6 steps) on 16 vCPUs (Intel Xeon), summing to 76 s.", "r²SCAN+rVV10 single point (18 atoms, 54 k-points, spin-polarised, light settings): 21 s on 16 vCPUs (Intel Xeon).", "r²SCAN+rVV10 single point (9 atoms, 128 k-points, spin-polarised, light settings): 25 s on 4 vCPUs (Intel Xeon).", "r²SCAN+rVV10 single point with band energies, 3 runs (9 atoms, 5×5×5 k-mesh, spin-polarised): from 10 s (bands at 29 k-points) to 29 s (bands at 93 k-points) on 16 vCPUs (Intel Xeon), summing to 51 s.", "r²SCAN+rVV10 single point with band energies (9 atoms, 48 k-points, bands at 12 k-points, spin-polarised): 20 s on 4 vCPUs (Intel Xeon).", "r²SCAN+rVV10+SOC single point with band energies, 2 runs (9 atoms, 48 k-points): 18 s (bands at 12 k-points) and 20 s (with a search for the band edges over many further k-points) on 16 vCPUs (Intel Xeon).", "Together these used 83 vCPU-minutes."]}}